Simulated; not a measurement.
{"formula": "Nd2Mo4O15", "space_group": "P-1", "property": "refractive index and optical absorption", "method": {"name": "r²SCAN by independent particles, moved to HSE06's gap, without excitons, local fields, phonons or spin–orbit coupling", "program": "our DFT code", "known_error": "We have no test with 4f electrons held in the core, and in our tests on 54 other crystals with direct gaps over 1.2 eV, it missed the refractive index measured below the gap by 3% on average."}, "notes": ["The 4f electrons of Nd are held in the core, so every transition from or to them is missing, and the real crystal can absorb light below these onsets.", "The onsets share the error of HSE06's gap. In our tests on 25 oxides of early transition metals to which it gave 2 to 4 eV, HSE06 missed the measured gap, mostly an edge of absorption, by 0.4 eV on average, and was usually too wide.", "The remaining notes are on the crystal's structure and ground state.", "Nd is calculated as trivalent, with its 4f electrons held in the core, so their moment and levels are left out. Its PAW file is pslibrary's, regenerated with an added f projector that was set by agreement with VASP.", "The gap in r²SCAN is usually too narrow, but the 4f levels that are left out, above all Pr's and Tb's, can really lie inside a wide gap, and make the real one narrower still."], "values": {"refractive_index_at_long_wavelengths": 2.02, "electronic_permittivity": 4.07, "refractive_index_at_589_nm": 2.08, "refractive_index_at_589_nm_by_polarisation": {"at 59° from b": 2.04, "at 27° from c": 2.08, "at 27° from a": 2.1}, "birefringence_at_long_wavelengths": 0.053, "birefringence_at_589_nm": 0.059, "abbe_number": 24, "onset_of_direct_absorption_at_1_per_μm_eV": 3.92, "onset_above_band_gap_eV": 0.06, "onset_of_direct_absorption_at_10_per_μm_eV": 4.85, "direct_absorption_at_589_nm_per_μm": 0, "efficiency_of_an_ideal_solar_cell_0.5_μm_thick_by_direct_absorption_percent": 0.1}, "structure": {"cell": {"a": 9.526, "b": 11.062, "c": 11.606, "alpha": 104.23, "beta": 109.79, "gamma": 108.84}, "sites": [["Nd", "2i", 0.2178, 0.5574, 0.5916], ["Nd", "2i", 0.2328, 0.7212, 0.174], ["Nd", "2i", 0.3332, 0.1581, 0.7989], ["Mo", "2i", 0.0667, 0.3673, 0.2043], ["Mo", "2i", 0.0846, 0.81, 0.4466], ["Mo", "2i", 0.091, 0.0341, 0.1815], ["Mo", "2i", 0.2675, 0.4811, 0.922], ["Mo", "2i", 0.4152, 0.2756, 0.5184], ["Mo", "2i", 0.4688, 0.0657, 0.1312], ["O", "1a", 0, 0, 0], ["O", "2i", 0.0306, 0.4322, 0.3418], ["O", "2i", 0.0347, 0.6598, 0.487], ["O", "2i", 0.0585, 0.4232, 0.8922], ["O", "2i", 0.0872, 1.0016, 0.7994], ["O", "2i", 0.1013, 0.2004, 0.6671], ["O", "2i", 0.1112, 0.8826, 0.1675], ["O", "2i", 0.117, 0.7114, 0.9458], ["O", "2i", 0.1467, 0.2442, 0.2242], ["O", "2i", 0.1858, 0.9621, 0.5917], ["O", "2i", 0.2173, 0.5072, 0.2014], ["O", "2i", 0.2234, 0.8074, 0.3786], ["O", "2i", 0.2481, 0.12, 0.3795], ["O", "2i", 0.2883, 0.5131, 0.7861], ["O", "2i", 0.3259, 0.1134, 0.1678], ["O", "2i", 0.3342, 0.3552, 0.9489], ["O", "2i", 0.3398, 0.789, 0.7586], ["O", "2i", 0.3429, 0.4006, 0.5487], ["O", "2i", 0.3855, 0.6419, 0.0666], ["O", "2i", 0.4037, 0.0513, 0.9592], ["O", "2i", 0.4189, 0.6648, 0.5196], ["O", "2i", 0.4491, 0.9249, 0.1881], ["O", "2i", 0.474, 0.232, 0.6593]], "relaxed_in": "r²SCAN", "starting_structure": "a measured one from the Crystallography Open Database"}, "ground_state": {"method": "r²SCAN", "program": "our DFT code", "energy_above_hull_meV_per_atom": 0, "magnetic_order_without_4f_moments": "none"}, "notes_on_the_results": {"notes": ["Every transition is moved up by 1.02 eV, which makes the least direct gap 3.89 eV, as in HSE06. The band gap in HSE06 is 3.87 eV, and without phonons nothing is absorbed between the two.", "The transition across r²SCAN's least direct gap, at Γ, is weak: its Kane energy 2|p|²/m is 0.02 eV, as a mean over polarisations. The first transition at that point whose mean Kane energy is 1 eV or more lies 1.55 eV higher.", "Some polarisation reaches 1 per μm at 3.89 eV, and at 4.22 eV all of them do, a spread of 0.32 eV. The first polarisation lies at 21° from a and the last nearly perpendicular to the ac plane, 86° apart. In between, the strongest absorption falls back to 1.1 per μm, at 4.02 eV.", "Up to 11 eV, the mean ε₂, smoothed by 0.1 eV, has peaks of 6.7 at 6.1 eV and 4.7 at 9.7 eV.", "The remaining notes are on the crystal's structure and ground state.", "Another structure of this formula, a measured one (COD 2228589) in space group P-1 too but with its atoms arranged differently, lies 11 meV per atom above the crystal."]}, "run_times": {"this_property": ["Our DFT code, HSE06 single point with band energies (63 atoms, 4 k-points, bands at 6 k-points): 13 min on 32 vCPUs (AMD EPYC).", "Our DFT code, r²SCAN single point with independent-particle optics (63 atoms, 3×3×3 k-mesh, 546 bands, k·p interpolation between the k-points): 2.9 min on 16 vCPUs (AMD EPYC).", "Our DFT code, r²SCAN single point with independent-particle optics (63 atoms, 3×3×3 k-mesh, 1 k-point for the optics, 192 empty bands): 1.9 min on 16 vCPUs (Intel Xeon).", "Together these used 8.1 vCPU-hours."]}}